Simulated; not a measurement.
{"formula": "C7H6N2O3", "space_group": "P2_1/c", "property": "orbital make-up of the electronic states", "method": {"name": "r²SCAN+rVV10, with Löwdin's projections of the states", "program": "our DFT code", "known_error": "In our tests on 61 crystals, our DFT code and VASP agreed within 0.05 eV on a centre and 1 point on a share nine times in ten, but another choice of orbitals often changes a share by 10 to 60% of itself, and typically moves a centre by 0.1 eV, or by 0.3 for an early metal's d and 0.7 for a metal's p."}, "notes": ["Our DFT code projects the states on free atoms' orbitals, made orthogonal by Löwdin's method, and our own script averages over energy, so counts and shares are approximate.", "A shell's centre is the mean energy of the middle 80% of its filled states, over all its element's atoms, and its marks are the means around their 10% and 90% points. Its count includes its share of the bonds, so a formally empty shell has one too.", "What a shell has below the lowest energy that is counted, as in the 2s bands of N, O and F, is left out, so its count can be short.", "Energies are from the valence-band top, and states are counted down to −12 eV. A shell may have gaps between its marks, so its centre is a mean and needn't be a level. Weight in a distant band can pull a mark far out, and the centre too.", "The shares of the highest filled and the lowest empty state are means over any states that are degenerate with them. Those within 0.3 eV can differ, since a flatter band nearby can outweigh that state.", "The rest of the states lies in shells that aren't named, such as most elements' outer s, or in no orbital, as between the atoms.", "The remaining notes are on the crystal's structure and ground state.", "In a crystal of molecules, the gap in r²SCAN+rVV10 was typically 35 to 45% narrower than by G₀W₀ in our tests."], "caution": "The crystal's structure or ground state is in some doubt; see the notes after the results.", "values": {"filled_shells": {"C 2p": {"electrons_per_atom": 2.7, "centre_eV": -4.89, "lower_mark_eV": -9.5, "upper_mark_eV": -1.2}, "H 1s": {"electrons_per_atom": 0.6, "centre_eV": -6.05, "lower_mark_eV": -9.9, "upper_mark_eV": -3.2}, "O 2p": {"electrons_per_atom": 4.4, "centre_eV": -4.05, "lower_mark_eV": -8.6, "upper_mark_eV": -1.3}, "N 2p": {"electrons_per_atom": 2.5, "centre_eV": -6.0, "lower_mark_eV": -8.7, "upper_mark_eV": -1.2}}, "shares_within_0.3_eV_of_the_valence_band_top_percent": {"C 2p": 56, "O 2p": 26, "N 2p": 17, "the rest": 1}, "shares_within_0.3_eV_of_the_conduction_band_bottom_percent": {"O 2p": 40, "C 2p": 31, "N 2p": 26, "the rest": 3}, "shares_of_the_highest_filled_state_percent": {"C 2p": 57, "O 2p": 26, "N 2p": 17, "the rest": 1}, "shares_of_the_lowest_empty_state_percent": {"O 2p": 38, "C 2p": 34, "N 2p": 25, "the rest": 4}}, "structure": {"cell": {"a": 3.603, "b": 6.89, "c": 29.707, "beta": 110.22}, "sites": [["C", "4e", 0.0005, 0.068, 0.113], ["C", "4e", -0.0116, 0.5255, 0.6915], ["C", "4e", 0.1609, 0.2941, 0.3269], ["C", "4e", 0.1498, 0.1134, 0.9051], ["C", "4e", 0.0675, 0.1074, 0.1609], ["C", "4e", 0.2296, 0.2502, 0.3746], ["C", "4e", 0.2072, 0.1517, 0.9551], ["H", "4e", 0.0674, 0.1754, 0.0903], ["H", "4e", 0.2278, 0.1879, 0.304], ["H", "4e", 0.0472, 0.4897, 0.7287], ["H", "4e", 0.1321, 0.0355, 0.9753], ["H", "4e", 0.3473, 0.1093, 0.3884], ["H", "4e", 0.5324, 0.5506, 0.9671], ["O", "4e", 0.2588, 0.3387, 0.2208], ["O", "4e", 0.3575, 0.1009, 0.6543], ["O", "4e", 0.3579, 0.1817, 0.5229], ["N", "4e", 0.238, 0.2947, 0.18], ["N", "4e", 0.336, 0.1861, 0.4755]], "relaxed_in": "r²SCAN+rVV10", "starting_structure": "a measured one from the Crystallography Open Database"}, "ground_state": {"method": "r²SCAN+rVV10", "program": "our DFT code", "energy_above_hull_meV_per_atom": 489, "magnetic_order": "none"}, "notes_on_the_results": {"notes": ["The remaining notes are on the crystal's structure and ground state.", "The crystal's relaxation moved far from the starting structure.", "Its volume ends 9% smaller than in the measured structure from which it began. The calculation leaves out thermal and zero-point expansion."]}, "run_times": {"this_property": ["Our DFT code, r²SCAN+rVV10 single point with density of states (72 atoms, 84 k-points, 360-point k-mesh for the density of states): 4.0 min on 16 vCPUs (Intel Xeon)."]}}